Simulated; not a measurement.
{"formula": "Li2SeO3", "space_group": "P-1", "property": "relaxed structure and formation energy", "method": {"name": "r²SCAN+rVV10", "program": "dft", "known_error": "On layered crystals in our tests, it missed measured formation enthalpies by 0.08 eV per atom and volumes by 1.9% on average. Its competing phases and elements may have used any of our builds. Put on one zero, their energies agreed within 0.13 meV per atom in nine of ten, but about one magnetic run in fifty ended in another state."}, "notes": ["A learned potential took the relaxation's first steps, and DFT finished it. No distortion of lower symmetry was looked for, except any that an order of spins or orbitals brings, so the crystal may be unstable against one.", "The hull is built from a list of measured and predicted phases of these elements, in the same method. Most of those were relaxed by a learned potential and then loosely by DFT, which in a few left the potential's cell as it was.", "A label such as Li1 counts that element's sites, in the structure's order.", "The formation energy is relative to bcc Li, trigonal Se and O₂ molecules.", "The gap in r²SCAN+rVV10 is typically 20 to 30% too narrow, by our tests."], "caution": "Some of these results are doubtful; see the notes after them.", "values": {"formation_energy_eV_per_atom": -1.726, "energy_above_hull_meV_per_atom": 0, "cohesive_energy_eV_per_atom": 4.14, "band_gap_eV": 4.64, "gap_is_direct": false, "least_direct_gap_eV": 5.01, "density_g_per_cm3": 3.25, "volume_Å3_per_atom": 11.99, "magnetic_order": "none", "dimensions_of_bonding": 2, "is_polar": false, "nearest_neighbours_Å": {"Se–O": 1.69, "Li–O": 1.89}, "neighbours": {"Li1": "4 O at 1.89 to 2.01 Å [LiO₄, with angles of 94 to 127°]", "Li2": "4 O at 1.90 to 1.99 Å [LiO₄, with angles of 95 to 125°]", "Se": "3 O (1 at 1.69 and 2 at 1.71 Å) [SeO₃ trigonal pyramid]", "O1": "1 Se at 1.71 Å and 3 Li (1 at 1.92, 1 at 1.96 and 1 at 2.01 Å)", "O2": "1 Se at 1.69 Å and 2 Li at 1.89 and 1.90 Å", "O3": "1 Se at 1.71 Å and 3 Li (1 at 1.93, 1 at 1.96 and 1 at 1.99 Å)"}, "shortest_distances_of_other_pairs_Å": {"Li–Li": 2.61}, "lowest_mixture_of_other_formulas": [{"formula": "Li4SeO5", "space_group": "C2/c", "share_of_atoms": 0.556, "formation_energy_eV_per_atom": -1.769, "structure_is_from": "the Materials Project"}, {"formula": "Li2SeO4", "space_group": "R-3", "share_of_atoms": 0.389, "formation_energy_eV_per_atom": -1.599, "structure_is_from": "the Materials Project"}, {"formula": "Se", "share_of_atoms": 0.056}], "energy_above_that_mixture_meV_per_atom": -122}, "measured": ["Measured on Li2SeO3 (phase not stated): formation enthalpy -1031.8 kJ/mol (298 K, solution calorimetry)."], "structure": {"cell": {"a": 4.976, "b": 5.24, "c": 6.563, "alpha": 72.99, "beta": 84.91, "gamma": 61.75}, "sites": [["Li", "2i", 0.0189, 0.3787, 0.346], ["Li", "2i", 0.3341, 0.7467, 0.3516], ["Se", "2i", 0.3296, 0.8708, 0.8213], ["O", "2i", 0.0746, 0.2174, 0.6659], ["O", "2i", 0.3355, 0.1177, 0.2098], ["O", "2i", 0.3603, 0.6455, 0.6678]], "relaxed_in": "r²SCAN+rVV10", "before_relaxation": {"source": "a calculated one from the Open Quantum Materials Database", "space_group": "P-1", "cell": {"a": 5.043, "b": 5.268, "c": 6.532, "alpha": 73.77, "beta": 85.08, "gamma": 61.44}, "sites": [["Li", "2i", 0.021, 0.3729, 0.3473], ["Li", "2i", 0.3352, 0.7435, 0.3525], ["Se", "2i", 0.3268, 0.877, 0.826], ["O", "2i", 0.0674, 0.2234, 0.6691], ["O", "2i", 0.3391, 0.1106, 0.2103], ["O", "2i", 0.3566, 0.6457, 0.6712]]}}, "notes_on_the_results": {"notes": ["Through its 4 O, each Li shares edges with 2 Li, and corners with 3 Li (Li–O–Li 100 to 102°) and 4 Se. Through its 3 O, Se shares corners with 8 Li.", "The strongest bonds, judged by their lengths, form layers, and the shortest contact between those is Se–O at 3.19 Å.", "Another structure of this formula, one built by analogy with a form of Li₂TeO₃, in space group C2/c, is level with the crystal, and has nearly the same volume.", "No moments survive from a start with parallel spins.", "The band gap is indirect, from the zone-boundary point k = (0, 0, 0.5) to the zone-boundary point k = (0.5, 0.5, 0.5). The least direct gap lies at a point near k = (0.38, 0.36, 0.44). Here k is in the reciprocal axes of the conventional cell."]}, "run_times": {"relaxation_and_ground_state": ["The learned potential PET-MAD, first guess at the structure, which DFT may not use (12 atoms): 17 s on 4 vCPUs (Intel Xeon).", "r²SCAN+rVV10 single point (12 atoms, 75 k-points, spin-polarised): 3 s on 16 vCPUs (AMD EPYC).", "r²SCAN+rVV10 relaxation, 2 runs (12 atoms): 6 s (280 k-points, 2 steps) and 8 s (75 k-points, 10 steps) on 16 vCPUs (AMD EPYC).", "r²SCAN+rVV10 single point with band energies, 2 runs (12 atoms, 75 k-points): 3 s (bands at 59 k-points) and 4 s (bands at 235 k-points) on 16 vCPUs (AMD EPYC).", "r²SCAN+rVV10 single point with band energies (12 atoms, 75 k-points, bands at 30 k-points): 10 s on 4 vCPUs (Intel Xeon).", "Together these used 8.2 vCPU-minutes."]}}